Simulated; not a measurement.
{"material": "amorphous SiO₂/largely crystalline HfO₂ with an oxide layer of 50% Dy and 50% Sm", "family": "dipole layers between amorphous silica and largely crystalline hafnia", "design": {"dopant": "Dy", "codopant": "Sm", "share": 50}, "added_cations_1e14_per_cm2": {"Dy": 3.63, "Sm": 3.63}, "method": "Learned potentials made this structure. NEP89 quenched the two films, and PET-MAD relaxed them, and then, with every mass set to 25 u, melted the middle of the stack at 5000 K, held it at 3200 K for 4.5 ps, cooled it to 1400 K in 9 ps and then to 100 K, and relaxed it. r²SCAN in our DFT code at 500 eV (PAW, Γ point, dipole correction) then relaxed it for up to 12 steps, towards 0.12 eV/Å. Atoms tagged 0 stayed where the potentials put them, and those tagged 2 moved as one body. The undoped stacks' and crystalline oxides' values were calculated beforehand in our DFT code, with the same PAW files. A threshold shift is the vacuum step of a blank, which is the same stack with a layer of HfO₂, less this stack's. The learned potential is poor for open 4f shells, so it melted Y in place of Dy, and only the DFT relaxation tells the two apart. There Dy is trivalent, with its 4f electrons held in the core, so their levels are left out of the gap. The learned potential is poor for open 4f shells, so it melted Y in place of Sm, and only the DFT relaxation tells the two apart. There Sm is trivalent, with its 4f electrons held in the core, so their levels are left out of the gap.", "check_against_measurements": "This method missed its check: for six elements, differences between mean shifts were 0.32 V off, where 0.25 was allowed and predicting no change gives 0.44. That supports a large change's direction, and not its size. The other quantities are unchecked. Measured with Dy alone, in other stacks: about −0.25 V from a 1 nm cap, of which an unknown share reached the interface (Van Elshocht et al., Journal of Vacuum Science and Technology B 27, 209, 2009). No measured shift was compared for Sm.", "limits": "There is no silicon channel, gate metal or fixed charge, and the layer was put at the interface by hand. The potentials have no explicit long-range electrostatics. PET-MAD's energies favour large dipoles more than r²SCAN's do, so it probably exaggerates differences between layers. The slab's free faces can set its gap. The melt's height is fixed by an assumed volume for each oxide, which the added thickness mostly repeats.", "note": "This is one small glass. Its step scatters from glass to glass by 0.6 to 1.2 V, depending on the layer, so only the mean of many is a prediction. A state's shares are as our DFT code divides it among the atoms, and another division would give other shares.", "caution": "Some of these results are doubtful; see the notes after them.", "zero_of_the_shifts": "The blank only adds HfO₂ to HfO₂, which should shift nothing, yet its vacuum step lies 0.26 ± 0.05 V from that of the stack with no layer, for an unknown cause. So the zero of these shifts is unsure by about that much, and those from the blank were mostly more negative than the measured ones.", "threshold_shift_of_all_cells_V": {"mean": -0.524, "standard_error": 0.077, "cells": 128, "mean_from_the_stack_with_no_layer": -0.259}, "r2SCAN": {"vacuum_step_hafnia_less_silica_eV": -1.308, "slab_gap_eV": 3.93, "highest_filled_state_shares": {"O": 0.95, "Si": 0.0, "Hf": 0.05, "Sm": 0.0, "Dy": 0.0}, "lowest_empty_state_shares": {"O": 0.42, "Si": 0.0, "Hf": 0.55, "Sm": 0.01, "Dy": 0.02}, "threshold_shift_V": -0.276, "largest_force_left_eV_per_angstrom": 0.136, "dopants": {"Dy": {"effective_coordination_number": 5.23, "oxygen_bond_angstrom": 2.271, "share_of_its_oxygens_on_Si": 0.41, "share_of_its_oxygens_on_Hf": 0.64}, "Sm": {"effective_coordination_number": 5.24, "oxygen_bond_angstrom": 2.338, "share_of_its_oxygens_on_Si": 0.6, "share_of_its_oxygens_on_Hf": 0.5}}, "Si_O_Si_bridges": 40, "oxygens_on_one_Si": 16, "O_O_bonds": 0}, "structure_from_the_learned_potentials": {"cell_angstrom": [10.5, 10.5, 29.0], "elements": "O O Si O O O O Si O O O Si O O O Si O Si Si O O O O O O O Si O Si Si O O O Si O O Si O Si O Si O O O O Si O O Si O Si O O O O Si O O Si O O Si Si O O Si Si O Si Si O O O Hf O Hf O Hf Hf Hf Hf Hf O O O O O Hf O O O O O O O Hf O Hf O Hf O Hf O O Hf O Hf O Hf O O O Hf O O O O Hf O O O O O Hf O Hf Hf O O O Hf O Hf O O O O Hf O Hf O O O O O Sm Sm Dy O Dy Dy O O O Sm Sm O O O O O O Dy O", "tags": "01110110011110011111010011011001010100000110011000001100011110110000110111122212122222121112121122212221112212111122212212121121121111112222212111111111111111111111", "positions_angstrom": [[8.967, 6.445, 8.123], [1.075, 0.57, 12.836], [3.11, 3.73, 11.437], [5.107, 6.642, 9.731], [9.405, 0.626, 8.009], [9.797, 6.642, 12.359], [9.217, 5.012, 10.289], [9.169, 3.607, 6.254], [5.308, 5.463, 5.295], [7.547, 2.709, 17.41], [8.882, 8.195, 18.144], [10.266, 7.839, 13.306], [6.959, 10.212, 12.598], [7.286, 8.563, 7.887], [1.901, 3.538, 7.536], [10.3, 0.14, 11.951], [8.157, 10.29, 10.149], [2.041, 4.358, 8.919], [9.549, 10.25, 9.336], [2.887, 9.541, 9.72], [4.008, 9.13, 7.376], [4.122, 0.6, 11.46], [6.119, 5.39, 7.728], [0.86, 5.498, 8.796], [3.291, 8.834, 12.346], [5.99, 3.658, 14.023], [3.455, 10.267, 8.371], [7.716, 5.134, 12.594], [3.875, 9.563, 11.028], [6.698, 5.622, 6.176], [3.082, 10.198, 5.214], [0.203, 0.196, 10.377], [2.336, 0.606, 7.547], [7.58, 0.587, 11.436], [7.866, 4.524, 5.829], [2.715, 2.994, 12.845], [9.377, 0.523, 6.382], [7.292, 7.122, 5.82], [1.704, 3.716, 5.933], [3.676, 7.601, 5.08], [1.979, 0.696, 5.952], [9.815, 9.173, 12.453], [9.234, 7.983, 14.645], [3.804, 6.419, 7.26], [4.608, 0.813, 8.894], [5.924, 2.857, 17.626], [3.61, 4.738, 8.998], [8.884, 2.026, 5.93], [8.414, 7.812, 8.797], [9.402, 3.874, 7.839], [4.685, 5.792, 8.451], [0.396, 0.261, 5.805], [1.864, 3.58, 10.34], [3.408, 5.256, 11.834], [2.661, 4.949, 5.37], [9.754, 5.168, 8.744], [0.123, 4.007, 5.572], [9.018, 1.188, 12.131], [6.994, 4.956, 14.046], [5.82, 7.308, 12.248], [7.579, 7.533, 10.194], [7.172, 8.71, 6.253], [9.219, 5.176, 11.918], [6.515, 1.614, 10.769], [8.358, 9.813, 5.884], [4.127, 9.036, 5.759], [3.829, 6.07, 5.677], [2.122, 2.226, 5.376], [6.012, 7.6, 10.659], [4.928, 1.527, 10.39], [5.762, 9.239, 5.587], [9.754, 8.693, 8.958], [0.128, 3.981, 20.263], [2.3, 10.245, 19.407], [0.784, 10.01, 15.372], [3.859, 9.333, 22.385], [0.357, 5.452, 23.865], [2.106, 1.496, 23.488], [5.207, 8.141, 19.08], [7.354, 4.089, 22.395], [1.849, 3.441, 19.383], [2.107, 6.749, 23.493], [9.097, 5.499, 21.914], [7.359, 7.897, 23.92], [9.095, 0.248, 21.902], [0.357, 7.894, 23.916], [4.153, 9.713, 20.275], [0.356, 4.086, 22.39], [2.265, 0.167, 17.477], [9.786, 10.496, 17.516], [0.254, 2.586, 18.16], [5.61, 8.218, 22.104], [5.607, 4.485, 17.715], [2.106, 5.498, 21.91], [0.386, 7.104, 20.149], [10.1, 8.666, 16.445], [7.354, 2.644, 23.918], [7.356, 9.335, 22.385], [9.103, 2.972, 22.102], [0.74, 1.29, 16.594], [9.106, 8.219, 22.101], [0.356, 9.334, 22.387], [7.351, 0.202, 23.86], [4.316, 6.653, 20.083], [5.513, 4.976, 19.828], [0.392, 9.832, 20.098], [9.102, 1.498, 23.488], [5.605, 2.972, 22.104], [9.058, 9.974, 19.3], [5.608, 5.501, 21.912], [8.781, 5.01, 18.158], [6.678, 6.62, 19.181], [8.926, 3.218, 18.993], [2.211, 5.264, 18.436], [3.858, 0.199, 23.858], [2.108, 2.969, 22.099], [0.357, 2.642, 23.911], [5.967, 0.584, 19.837], [5.604, 0.249, 21.9], [3.857, 7.893, 23.916], [3.713, 4.128, 20.296], [2.107, 8.219, 22.101], [2.598, 1.684, 19.572], [5.608, 6.748, 23.498], [3.637, 0.598, 14.742], [2.31, 9.746, 14.042], [5.604, 1.495, 23.488], [1.317, 7.84, 13.704], [5.151, 7.509, 17.217], [0.348, 0.201, 23.858], [4.681, 10.068, 16.145], [7.989, 1.241, 19.508], [2.212, 6.616, 19.913], [1.822, 2.616, 15.55], [2.855, 8.172, 18.742], [7.394, 4.148, 20.26], [7.353, 5.452, 23.876], [9.105, 6.749, 23.497], [3.853, 2.641, 23.918], [3.857, 4.085, 22.392], [2.104, 0.246, 21.905], [5.303, 2.082, 16.346], [3.856, 5.451, 23.867], [7.145, 9.331, 20.145], [4.385, 3.0, 10.711], [3.843, 3.155, 14.749], [7.049, 6.005, 16.92], [7.631, 2.306, 15.225], [6.383, 9.772, 15.335], [2.972, 6.778, 16.658], [0.624, 2.637, 13.656], [5.318, 9.054, 10.472], [10.108, 4.067, 12.604], [0.922, 7.396, 16.731], [3.764, 6.707, 13.252], [7.086, 8.459, 13.763], [5.409, 10.148, 18.137], [5.469, 2.376, 19.091], [3.474, 5.392, 15.018], [6.424, 6.378, 14.667], [3.548, 8.555, 15.243], [7.979, 4.502, 15.288], [8.943, 6.432, 19.796], [9.706, 1.864, 15.243]]}, "structure_after_r2SCAN": {"cell_angstrom": [10.5, 10.5, 29.0], "elements": "O O Si O O O O Si O O O Si O O O Si O Si Si O O O O O O O Si O Si Si O O O Si O O Si O Si O Si O O O O Si O O Si O Si O O O O Si O O Si O O Si Si O O Si Si O Si Si O O O Hf O Hf O Hf Hf Hf Hf Hf O O O O O Hf O O O O O O O Hf O Hf O Hf O Hf O O Hf O Hf O Hf O O O Hf O O O O Hf O O O O O Hf O Hf Hf O O O Hf O Hf O O O O Hf O Hf O O O O O Sm Sm Dy O Dy Dy O O O Sm Sm O O O O O O Dy O", "tags": "01110110011110011111010011011001010100000110011000001100011110110000110111122212122222121112121122212221112212111122212212121121121111112222212111111111111111111111", "positions_angstrom": [[8.967, 6.445, 8.123], [1.11, 0.369, 12.835], [3.027, 3.62, 11.394], [5.077, 6.695, 9.695], [9.405, 0.626, 8.009], [9.394, 6.678, 12.196], [9.245, 4.888, 10.252], [9.169, 3.607, 6.254], [5.308, 5.463, 5.295], [7.667, 2.19, 17.161], [8.937, 7.689, 17.983], [10.135, 7.724, 13.15], [7.137, 10.721, 12.89], [7.286, 8.563, 7.887], [1.901, 3.538, 7.536], [10.324, 0.074, 11.934], [8.197, 10.347, 10.284], [2.036, 4.362, 8.908], [9.535, 10.267, 9.354], [2.962, 9.509, 9.73], [4.008, 9.13, 7.376], [4.234, 0.539, 11.482], [6.119, 5.39, 7.728], [0.86, 5.498, 8.796], [3.43, 8.665, 12.274], [6.014, 3.179, 13.72], [3.455, 10.267, 8.371], [7.715, 4.693, 12.374], [3.967, 9.511, 11.021], [6.698, 5.622, 6.176], [3.082, 10.198, 5.214], [0.245, 0.115, 10.367], [2.336, 0.606, 7.547], [7.676, 0.817, 11.492], [7.866, 4.524, 5.829], [2.584, 2.787, 12.714], [9.377, 0.523, 6.382], [7.292, 7.122, 5.82], [1.704, 3.716, 5.933], [3.676, 7.601, 5.08], [1.979, 0.696, 5.952], [9.627, 9.181, 12.478], [9.207, 7.727, 14.559], [3.804, 6.419, 7.26], [4.608, 0.813, 8.894], [6.063, 2.395, 17.398], [3.606, 4.748, 9.003], [8.884, 2.026, 5.93], [8.414, 7.812, 8.797], [9.402, 3.874, 7.839], [4.685, 5.792, 8.451], [0.396, 0.261, 5.805], [1.815, 3.52, 10.271], [3.387, 5.111, 11.821], [2.661, 4.949, 5.37], [9.754, 5.168, 8.744], [0.123, 4.007, 5.572], [9.214, 1.337, 12.063], [6.984, 4.489, 13.81], [5.962, 7.203, 12.158], [7.611, 7.505, 10.17], [7.172, 8.71, 6.253], [9.214, 5.077, 11.863], [6.551, 1.685, 10.722], [8.358, 9.813, 5.884], [4.127, 9.036, 5.759], [3.829, 6.07, 5.677], [2.122, 2.226, 5.376], [6.054, 7.57, 10.598], [4.953, 1.508, 10.38], [5.762, 9.239, 5.587], [9.722, 8.714, 8.975], [0.229, 3.452, 20.051], [2.387, 9.696, 19.173], [0.786, 9.559, 15.251], [3.955, 8.761, 22.147], [0.454, 4.879, 23.627], [2.202, 0.924, 23.25], [5.353, 7.646, 18.912], [7.45, 3.517, 22.157], [1.946, 2.908, 19.176], [2.203, 6.176, 23.255], [9.193, 4.927, 21.676], [7.455, 7.324, 23.682], [9.191, -0.324, 21.664], [0.453, 7.322, 23.678], [4.218, 9.153, 20.063], [0.453, 3.513, 22.152], [2.5, -0.359, 17.219], [9.943, 10.005, 17.445], [0.342, 2.075, 17.967], [5.706, 7.646, 21.866], [5.739, 4.019, 17.482], [2.202, 4.926, 21.672], [0.445, 6.572, 19.992], [10.161, 8.197, 16.341], [7.45, 2.072, 23.68], [7.452, 8.762, 22.147], [9.199, 2.4, 21.864], [0.749, 0.832, 16.356], [9.202, 7.646, 21.863], [0.452, 8.762, 22.149], [7.447, -0.37, 23.622], [4.398, 6.136, 19.828], [5.608, 4.466, 19.579], [0.498, 9.283, 19.918], [9.198, 0.926, 23.25], [5.701, 2.4, 21.866], [9.143, 9.456, 19.175], [5.704, 4.928, 21.674], [8.912, 4.496, 17.908], [6.781, 6.126, 18.985], [9.01, 2.698, 18.717], [2.281, 4.755, 18.264], [3.954, -0.373, 23.62], [2.204, 2.397, 21.861], [0.453, 2.07, 23.673], [6.054, 0.11, 19.62], [5.7, -0.323, 21.662], [3.953, 7.321, 23.678], [3.826, 3.586, 20.068], [2.203, 7.647, 21.863], [2.691, 1.145, 19.322], [5.704, 6.176, 23.26], [3.616, 0.186, 14.647], [2.286, 9.394, 13.883], [5.701, 0.922, 23.25], [1.198, 7.659, 13.328], [5.172, 7.089, 17.042], [0.445, -0.371, 23.62], [4.519, 9.591, 16.079], [8.072, 0.721, 19.303], [2.269, 6.101, 19.757], [1.775, 2.245, 15.407], [2.802, 7.654, 18.566], [7.512, 3.647, 20.018], [7.45, 4.88, 23.638], [9.202, 6.177, 23.259], [3.95, 2.069, 23.68], [3.953, 3.513, 22.154], [2.2, -0.326, 21.667], [5.416, 1.643, 16.127], [3.953, 4.879, 23.629], [7.206, 8.813, 19.932], [4.329, 2.94, 10.668], [3.873, 2.717, 14.59], [7.188, 5.631, 16.64], [7.556, 1.743, 14.892], [6.254, 9.347, 15.204], [2.98, 6.275, 16.58], [0.532, 2.533, 13.588], [5.461, 9.073, 10.515], [10.302, 4.264, 12.668], [0.927, 6.854, 16.454], [4.082, 6.43, 13.331], [7.22, 8.502, 13.508], [5.479, 9.672, 17.972], [5.598, 1.909, 18.862], [3.565, 4.948, 14.982], [6.358, 5.898, 14.394], [3.444, 8.1, 15.104], [7.981, 4.005, 15.023], [9.022, 5.854, 19.584], [9.709, 1.404, 15.085]]}, "notes_on_the_results": {"known_limit": "Where our DFT code holds a lanthanide's 4f shell in the core, it uses pslibrary's PAW files with an added f projector. That projector was set by agreement with VASP, so a repeat in VASP isn't wholly independent. "}, "run_times": ["melt and quench of 2 cells with the learned potential PET-MAD, 64 runs (164 atoms): 3,714 to 6,602 s each on 4 vCPUs (AMD EPYC).", "r²SCAN relaxation in our DFT code, 128 runs (164 atoms): 125 to 1,239 s each on 16 vCPUs (AMD EPYC, Intel Xeon).", "HSE06 single point in our DFT code, 4 runs (164 atoms): 522 to 854 s each on 16 vCPUs (AMD EPYC, Intel Xeon)."]}